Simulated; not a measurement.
{"formula": "YSbSe3", "space_group": "P2_1/m", "property": "point defect", "of": {"defect": "Sb on Y's site"}, "method": {"name": "r²SCAN+rVV10 supercell at one k-point, searched from several starting structures in PBEsol, corrected for its size, and set against HSE06's band edges", "program": "VASP 6.6.1, with our DFT code for the band edges and the permittivity, and pydefect 0.10.1 for the correction"}, "notes": ["Charges from +2 to 0 were calculated, in a supercell of 50 atoms whose images lie 10.9 Å apart. There, at one mean-value k-point, away from Γ, VASP relaxed ten defect structures with PBEsol, and then, with r²SCAN+rVV10, the best at each charge that the defect held. A relaxation stops, often at its first step in the second functional, once it is predicted to gain under 4 meV more in the first or 8 meV in the second, and that gain is counted. One that runs out of steps may have up to 50 meV left. The size correction (after Kumagai and Oba) uses a static permittivity of 8 to 28 by axis.", "Only the nearest neighbours are listed, so longer bonds may be left out.", "The remaining notes are on the crystal's structure and ground state.", "Without spin–orbit coupling, a narrow gap in r²SCAN+rVV10 of a compound of Sb, Te, Hg or Tl can be too wide as well as too narrow."], "caution": "Some of these results are doubtful; see the notes after them.", "structure": {"cell": {"a": 7.237, "b": 4.044, "c": 9.69, "beta": 90.37}, "sites": [["Y", "2e", 0.0745, 0.25, 0.1839], ["Sb", "2e", 0.4128, 0.25, 0.7979], ["Se", "2e", 0.1, 0.25, 0.6569], ["Se", "2e", 0.4211, 0.25, 0.3424], ["Se", "2e", 0.7718, 0.25, 0.9921]], "relaxed_in": "r²SCAN+rVV10", "starting_structure": "a calculated one from the Alexandria database"}, "values": {"host_band_gap_eV": 1.33, "stable_charges": [0], "further_charges_may_be_stable": true, "transition_levels": [], "formation_energy_with_fermi_level_at_valence_band_top_eV": {"0": 0.01}, "formation_energy_with_fermi_level_in_mid_gap_eV": 0.01, "growth_for_these_energies": {"favours_the_defect": "most", "chemical_potentials_from_elements_at_0_K_eV": {"Sb": 0.0, "Y": -4.76}, "in_equilibrium_with": ["the phases into which the crystal would decompose, in its place", "solid Sb₂Se₃ from the Materials Project", "solid Y₂Se₃ from the Materials Project"]}}, "ground_state": {"method": "r²SCAN+rVV10", "program": "our DFT code", "energy_above_hull_meV_per_atom": 30, "magnetic_order": "none"}, "notes_on_the_results": {"notes": ["Aligned by the mean electrostatic potential, HSE06's valence-band top lies 0.14 eV below r²SCAN+rVV10's, and its conduction-band bottom 0.16 eV above r²SCAN+rVV10's, whose gap is 1.03 eV with the supercell's settings. These values leave out spin–orbit coupling, which narrows the ground state's gap by 0.05 eV. Unless it is said below, a deep level stays put while those edges move, so its depth changes by that edge's shift.", "The defect is neutral at every Fermi level, with no level in the gap.", "At a charge of 0, it has 6 Se at 2.78 to 2.99 Å, where Y had 6 Se at 2.84 to 2.93 Å.", "These energies put the crystal 30 meV per atom above its competing phases of other formulas, so it is taken as level with them, which narrows the chemical potentials' range or fixes them.", "No run was made at a negative charge, since the search stops where PBEsol shows no level of the defect's own for more electrons, so such a state isn't ruled out."], "on_the_method": {"known_error": "This sort of defect wasn't checked systematically, but donors' levels deeper than 0.1 eV were 0.4 eV from measured ones on average, and anion vacancies' 0.6 eV; formation energies were 0.5 eV off for Schottky and Frenkel pairs, nearly all in halides, and a like calculation of neutral oxygen vacancies was 0.8 eV off."}}, "run_times": {"this_property": ["Our DFT code, r²SCAN single point, 2 runs (10 atoms): 13 s (36 k-points) and 20 s (140 k-points) on 4 vCPUs (AMD EPYC).", "Our DFT code, r²SCAN single point with band energies (10 atoms, 36 k-points, bands at 86 k-points): 12 s on 16 vCPUs (AMD EPYC).", "Our DFT code, r²SCAN single point with band energies, 2 runs (10 atoms, 36 k-points): 12 s (bands at 22 k-points) and 22 s (bands at 29 k-points) on 4 vCPUs (AMD EPYC).", "Our DFT code, HSE06 single point with band energies (10 atoms, 72 k-points, bands at 3 k-points): 4.0 min on 16 vCPUs (Intel Xeon).", "Our DFT code, r²SCAN single point with band energies (10 atoms, 72 k-points, bands at 4 k-points): 11 s on 4 vCPUs (Intel Xeon 6975P-C).", "Our DFT code, r²SCAN DFPT Γ-point phonons, permittivity and Born charges with their ground state (10 atoms, 96 k-points, further k-points of its own for the field's response): 68 s on 16 vCPUs (AMD EPYC).", "pydefect, finite-size charge corrections, 5 runs: 2 s each on 4 vCPUs (AMD EPYC), summing to 10 s.", "Its runs, timed or not, include those on the perfect crystal, and any on an element, but not those behind its hull of competing phases."]}}